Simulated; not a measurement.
{"formula": "Fe2NiAu", "space_group": "P4/mmm", "property": "Mössbauer parameters", "of": {"nucleus": "197Au"}, "method": {"name": "r²SCAN", "program": "dft", "known_error": "Those of linear gold(I) were 11 to 38% too small, and those of square-planar gold(III) up to 1.9 mm/s off, most of all where the measured one is near zero. These runs use the DFT code's usual PAW data, as the ground state did."}, "notes": ["The hyperfine field rests on the calculated magnetic order, leaves out its orbital and dipolar parts, which can be as large, and isn't given as a value. It has hardly been tested at this nucleus, and may be several times off.", "Spin–orbit coupling is left out, which can move the gradients at and beside Au. In our tests it moved some heavy elements' by next to nothing, and Bi's in Bi₂Se₃ by over half.", "The gradients are those of the magnetic state, whose order, uneven filling of the orbitals or slight distortion can give a site a gradient or an asymmetry that the structure's symmetry forbids.", "The line was fitted to shifts from −1.47 to +2.45 mm/s, so one outside that range may be further off.", "The remaining notes are on the crystal's structure and ground state.", "r²SCAN puts the magnetic metals Cr, Fe and Co too low in energy beside many of their compounds, so one that has been made can seem unstable, most of all where that element is among its competing phases.", "r²SCAN can give a metal moments that are too large, or that the real one lacks, and can choose the wrong order."], "values": {"sites": {"Au": {"isomer_shift_mm_per_s": null, "quadrupole_splitting_mm_per_s": -0.54, "Vzz_1e21_V_per_m2": -5.04, "asymmetry": 0, "Vzz_axis": "along c", "contact_hyperfine_field_T": null}}}, "structure": {"cell": {"a": 3.67, "c": 3.871}, "sites": [["Fe", "2e", 0, 0.5, 0.5], ["Ni", "1a", 0, 0, 0], ["Au", "1c", 0.5, 0.5, 0]], "relaxed_in": "r²SCAN", "starting_structure": "a calculated one from the Alexandria database"}, "ground_state": {"method": "r²SCAN", "program": "dft", "energy_above_hull_meV_per_atom": 61, "magnetic_order": "ferromagnetic"}, "notes_on_the_results": {"notes": ["The parameters are for atoms at rest. Velocities are for the γ ray of 77.3 keV. The splitting has the sign of eQVzz, for the ground level's tabulated quadrupole moment Q of +547 mb (Stone, IAEA, INDC(NDS)-0833, 2021).", "At Au the isomer shift comes out as +4.13 mm/s.", "At Au the calculation gives a contact hyperfine field of −136.6 T, counted as positive along the crystal's net spin moment.", "By Löwdin's projections in the DFT code, Au's d orbitals hold 9.60 electrons, and dxy + dx²−y² − (dxz + dyz)/2 − dz² is +0.01, with z along the axis of Vzz. These counts move charge from anions to cations, so they compare only between sites with like neighbours, and to about 0.03 electron. A positive imbalance makes Vzz more positive, but uneven p orbitals, which aren't counted, often outweigh it.", "The isomer shift is against a source in Pt, from the density at the nucleus by a straight line that is fitted to the measured shifts of 12 sites. It misses those by nearly a fifth of their range, so the shift isn't given as a value."]}, "run_times": {"this_property": ["r²SCAN single point with electric field gradients (4 atoms, 18,900 k-points, spin-polarised): 28 s on 16 vCPUs (AMD EPYC).", "r²SCAN single point with electric field gradients on a coarser k-mesh as a check (4 atoms, 7,260 k-points, spin-polarised): 2.3 min on 4 vCPUs (Intel Xeon).", "r²SCAN single point (4 atoms, 3,888 k-points, spin-polarised): 55 s on 4 vCPUs (AMD EPYC).", "Together these used 20 vCPU-minutes."]}}